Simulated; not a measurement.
{"formula": "Ba4B2ON4", "space_group": "Cmce", "property": "Seebeck coefficient against doping and temperature", "of": {"carriers": "electrons"}, "method": {"name": "Boltzmann equation at a constant relaxation time, on HSE06's bands with spin–orbit coupling, as our own script fitted them to its levels and r²SCAN's", "program": "The DFT code and BoltzTraP2 26.3.1"}, "notes": ["BoltzTraP2 interpolated the bands from 131 k-points that symmetry leaves distinct, and misses further points near the edges by about 6 meV.", "Each mass is that of one parabolic band with as many electrons and the same conductivity or Seebeck coefficient.", "The values without an axis are for grains of all orientations side by side.", "While one sign of carrier conducts, the coefficient depends on how the relaxation time changes with energy, and not on its length. The second set of values has scattering in proportion to the density of states, which in doped crystals missed measurements by more, nearly always falling short, and sometimes had the wrong sign.", "The highest power factor is sought among the dopings of 10¹⁷ to 10²¹ per cm³ that give the coefficient the carriers' own sign, and leave the Fermi level within 0.5 eV of the gap.", "Doping only moves the Fermi level in the static crystal's bands, which is crude at 10²¹ per cm³. Phonon drag and polarons are left out, and whether the crystal can be so doped or so heated isn't calculated.", "The remaining notes are on the crystal's structure and ground state.", "The gap in r²SCAN is typically 20 to 30% too narrow, by our tests."], "caution": "Some of these results are doubtful; see the notes after them.", "structure": {"cell": {"a": 15.813, "b": 7.295, "c": 7.323}, "sites": [["Ba", "8d", 0.1741, 0, 0], ["Ba", "8f", 0, 0.1936, 0.3065], ["B", "8d", 0.3623, 0, 0], ["O", "4a", 0, 0, 0], ["N", "16g", 0.1342, 0.13, 0.6289]], "relaxed_in": "r²SCAN", "starting_structure": "a measured one from the Crystallography Open Database"}, "values": {"net_doping_per_cm3": [1e+18, 1e+19, 1e+20, 1e+21], "seebeck_coefficient_microvolt_per_K": {"300 K": [-638, -440, -244, -66], "600 K": [-703, -504, -306, -114], "900 K": [-742, -543, -345, -153]}, "seebeck_coefficient_with_scattering_by_density_of_states_microvolt_per_K": {"300 K": [-587, -390, -205, -51], "600 K": [-670, -472, -276, -86], "900 K": [-709, -510, -312, -118]}, "seebeck_coefficient_by_axis_microvolt_per_K": {"a": {"300 K": [-611, -414, -225, -60], "600 K": [-699, -501, -305, -127], "900 K": [-767, -569, -372, -197]}, "b": {"300 K": [-638, -439, -242, -58], "600 K": [-695, -497, -299, -105], "900 K": [-735, -536, -338, -147]}, "c": {"300 K": [-642, -444, -250, -74], "600 K": [-711, -513, -315, -122], "900 K": [-745, -547, -348, -152]}}, "conductivity_over_relaxation_time_1e18_per_ohm_m_s": {"300 K": [0.022, 0.22, 2.2, 19], "600 K": [0.019, 0.19, 1.9, 17], "900 K": [0.017, 0.17, 1.6, 14]}, "conductivity_over_relaxation_time_by_axis_1e18_per_ohm_m_s": {"a": {"300 K": [0.005, 0.05, 0.46, 3.6], "600 K": [0.0039, 0.039, 0.38, 3.2], "900 K": [0.0035, 0.035, 0.34, 3.2]}, "b": {"300 K": [0.033, 0.33, 3.3, 27], "600 K": [0.028, 0.28, 2.8, 23], "900 K": [0.023, 0.23, 2.3, 20]}, "c": {"300 K": [0.028, 0.28, 2.8, 27], "600 K": [0.026, 0.26, 2.6, 24], "900 K": [0.023, 0.23, 2.3, 21]}}, "fermi_level_above_the_conduction_band_bottom_eV": {"300 K": [-0.13, -0.07, 0.0, 0.11], "600 K": [-0.31, -0.19, -0.06, 0.1], "900 K": [-0.51, -0.33, -0.15, 0.06]}, "conductivity_mass_in_electron_masses": {"300 K": [1.3, 1.3, 1.3, 1.5], "600 K": [1.5, 1.5, 1.5, 1.7], "900 K": [1.7, 1.7, 1.7, 1.9]}, "seebeck_mass_in_electron_masses": {"300 K": [3.1, 3.1, 3.0, 2.2], "600 K": [2.5, 2.5, 2.5, 2.1], "900 K": [2.3, 2.3, 2.3, 2.1]}, "highest_power_factor_over_relaxation_time_1e10_W_per_m_K2_s": {"300 K": 16, "600 K": 26, "900 K": 35}, "doping_at_that_power_factor_per_cm3": {"300 K": 3e+20, "600 K": 4e+20, "900 K": 7e+20}, "seebeck_coefficient_at_that_power_factor_microvolt_per_K": {"300 K": -163, "600 K": -179, "900 K": -180}, "gap_of_these_bands_eV": 4.01}, "ground_state": {"method": "r²SCAN", "program": "dft", "energy_above_hull_meV_per_atom": 0, "magnetic_order": "none"}, "notes_on_the_results": {"notes": ["The bands are r²SCAN's, corrected by a fit to HSE06's own levels at 50 k-points. Near the edges the fit misses a point that is left out of it by about 7 meV, on average.", "The bands have a gap of 4.01 eV, against a gap of 3.25 eV in r²SCAN with spin–orbit coupling.", "Within 0.3 eV of their bottom, the conduction bands have minima at a point near k = (0, 0.27, 0) (2 valleys), at Γ (one valley, 0.03 eV higher) and at a point near k = (0.02, 0.48, 0) (2 valleys, 0.26 eV higher). Here k is in the reciprocal axes of the conventional cell. Valleys with a barrier of under 15 meV between them count as one."], "on_the_method": {"known_error": "In our only tests with gaps over 1 eV in r²SCAN, on three oxides and TiCoSb, whose gaps reach 2.2 eV, it fell short of all 14 measured coefficients, typically by a third."}}, "run_times": {"this_property": ["r²SCAN+SOC single point with band energies, 7 runs (22 atoms, 36 k-points): from 21 s (bands at 7 k-points) to 74 s (bands at 63 k-points) on 16 vCPUs (AMD EPYC), summing to 4.4 min.", "Gaussian-process model of a hybrid's correction to the bands, 4 runs: 1 to 2 s each on 4 vCPUs (AMD EPYC), summing to 6 s.", "HSE06+SOC single point with band energies, 7 runs (22 atoms, 3×3×3 k-mesh, bands at 6 k-points, light settings): 1.9 to 2.3 min each on 32 vCPUs (AMD EPYC), summing to 15 min.", "BoltzTraP2, band interpolation and Boltzmann transport (22 atoms, 18 bands, 131 irreducible k-points): 4 s on 4 vCPUs (AMD EPYC).", "BoltzTraP2, band interpolation and search for valleys (22 atoms, 18 bands, 131 irreducible k-points): 2 s on 4 vCPUs (AMD EPYC).", "Together these used 9.1 vCPU-hours."]}}